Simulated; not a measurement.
{"formula": "TaRu2Zn", "space_group": "P4/mmm", "property": "electric field gradients and quadrupole couplings", "method": {"name": "r²SCAN", "program": "dft", "known_error": "In our tests on 74 crystals, 83 quadrupole couplings of various elements lay typically 10% from the measured ones, and within 25% four times in five, though small ones can be far off."}, "notes": ["The gradients are for atoms at rest. Vzz is the tensor's principal value of largest size. A coupling is the size of eQVzz/h, for the isotope's tabulated quadrupole moment Q (Stone, IAEA, INDC(NDS)-0833, 2021).", "Spin–orbit coupling is left out, which can move the gradients at and beside Ta. In our tests it moved some heavy elements' by next to nothing, and Bi's in Bi₂Se₃ by over half."], "caution": "Some of these results are doubtful; see the notes after them.", "values": {"sites": {"Ta": {"Vzz_1e21_V_per_m2": -7.55, "asymmetry": 0.0, "isotope": "181Ta", "quadrupole_coupling_size_MHz": 578, "highest_NQR_line_MHz": 124}, "Ru": {"Vzz_1e21_V_per_m2": -6.59, "asymmetry": 0.38, "isotope": "101Ru", "quadrupole_coupling_size_MHz": 73.3, "highest_NQR_line_MHz": 21.4}, "Zn": {"Vzz_1e21_V_per_m2": -0.02}}}, "structure": {"cell": {"a": 4.265, "c": 3.174}, "sites": [["Ta", "1a", 0, 0, 0], ["Ru", "2e", 0, 0.5, 0.5], ["Zn", "1c", 0.5, 0.5, 0]], "relaxed_in": "r²SCAN", "starting_structure": "a calculated one from the Open Quantum Materials Database"}, "ground_state": {"method": "r²SCAN", "program": "dft", "energy_above_hull_meV_per_atom": 62, "magnetic_order": "none"}, "notes_on_the_results": {"notes": ["At Zn, a coarser mesh of k-points changes the gradient by 34%.", "At Ta and Ru, a coarser mesh of k-points may change the gradient by up to a quarter, or by 0.04 × 10²¹ V/m² where it is small.", "At Zn the asymmetry comes out as 0.00, with Vzz along c, and 67Zn's coupling and highest NQR line as 0.063 and 0.019 MHz. Only Vzz is given as a value, and it shows only that the gradient is near zero, since in a metal so small a one may be mostly the k-mesh's noise.", "The remaining notes are on the crystal's structure and ground state.", "The crystal lies 62 meV per atom above another structure of this formula, one from OQMD in space group P4/mmm too but with its atoms arranged differently."]}, "run_times": {"this_property": ["r²SCAN single point with electric field gradients (4 atoms, 16,900 k-points): 26 s on 16 vCPUs (Intel Xeon).", "r²SCAN single point with electric field gradients (4 atoms, 6,664 k-points): 36 s on 4 vCPUs (Intel Xeon).", "Together these used 9.3 vCPU-minutes."]}}